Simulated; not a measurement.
{"formula": "CsGeBr3", "space_group": "R3m", "property": "relaxed structure and ground state", "method": {"name": "SCAN", "program": "VASP 6.6.1", "in_general": "The crystal is relaxed with density functional theory in VASP, a plane-wave PAW code, using SCAN, a meta-GGA functional, with spin. DFT starts from a learned potential's guess (PET-MAD or PET-OMat) where that lies near the starting structure, and from the starting structure too where the guess goes far. A few collinear magnetic orders are tried wherever a moment survives, and the relaxation keeps the starting symmetry unless such an order lowers it. All this is at 0 K, for perfectly ordered crystals, without zero-point energy, spin–orbit coupling, a Hubbard U or long-range dispersion forces. VASP gives the energies, forces and stresses, and our own optimiser moves the atoms and the cell, with the stress corrected for the finite cutoff."}, "values": {"volume_Å3_per_atom": 35.21, "density_g_per_cm3": 4.2, "formation_energy_eV_per_atom": -1.229, "band_gap_eV": 1.18, "least_direct_gap_eV": 1.18, "magnetic_order": "none"}, "structure": {"cell": {"a": 7.853, "c": 9.889}, "sites": [["Cs", "3a", 0, 0, 0], ["Ge", "3a", 0, 0, 0.4764], ["Br", "9b", 0.162, 0.838, 0.3416]], "relaxed_in": "SCAN", "starting_structure": "a calculated one from the Materials Project", "before_relaxation": {"space_group": "R3m", "cell": {"a": 7.939, "c": 10.005}, "sites": [["Cs", "3a", 0, 0, 0], ["Ge", "3a", 0, 0, 0.4758], ["Br", "9b", 0.1589, 0.8411, 0.3452]]}}, "notes_on_the_results": {"notes": ["Relaxed CsGeBr₃: space group R3m, 5 atoms in the primitive cell, 35.21 Å³ per atom, 4.20 g/cm³", "Neighbours: Cs has 12 Br (6 at 3.93, 3 at 3.97 and 3 at 4.03 Å) [CsBr₁₂ cuboctahedron]. Ge has 6 Br (3 at 2.58 and 3 at 3.05 Å). Br has 2 Ge at 2.58 and 3.05 Å (171° apart) and 4 Cs (2 at 3.93, 1 at 3.97 and 1 at 4.03 Å).", "Formation energy: −1.229 eV per atom, from bcc Cs (space group Im-3m), Ge (space group Fd-3m) and solid Br₂ (space group Cmce).", "Magnetism: no moments survive from a start with parallel spins.", "Band gap (SCAN): 1.18 eV, direct, at the zone-boundary point k = (0, 0, 1.5). Here k is in the reciprocal axes of the conventional cell."]}, "run_times": {"this_calculation": ["VASP, SCAN single point (5 atoms, 32 k-points, spin-polarised, light settings): 96 s on 4 vCPUs (Intel Xeon).", "The learned potential PET-OMat, finite-difference Hessian to precondition DFT's relaxation, 2 runs (5 atoms): 14 s each on 4 vCPUs (AMD EPYC).", "VASP, SCAN relaxation, 2 runs (5 atoms, 4 steps): 4.8 min (32 k-points) and 5.1 min (108 k-points) on 16 vCPUs (AMD EPYC).", "VASP, SCAN single point with band energies (5 atoms, 54 k-points, bands at 87 k-points): 7.0 min on 4 vCPUs (AMD EPYC).", "Together these used 3.2 vCPU-hours."]}}